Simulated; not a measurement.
{"material": "amorphous SiO₂/largely crystalline HfO₂ with an oxide layer of 50% Po and 50% Ta", "family": "dipole layers between amorphous silica and largely crystalline hafnia", "design": {"dopant": "Po", "codopant": "Ta", "share": 50}, "added_cations_1e14_per_cm2": {"Po": 3.63, "Ta": 3.63}, "method": "Learned potentials made this structure. NEP89 quenched the two films, and PET-MAD relaxed them, and then, with every mass set to 25 u, melted the middle of the stack at 5000 K, held it at 3200 K for 4.5 ps, cooled it to 1400 K in 9 ps and then to 100 K, and relaxed it. r²SCAN at 500 eV (PAW, Γ point, dipole correction) then relaxed it for up to 12 steps, towards 0.12 eV/Å. Atoms tagged 0 stayed where the potentials put them, and those tagged 2 moved as one body. The undoped stacks' and crystalline oxides' values were calculated beforehand in the DFT code, with the same PAW files. A threshold shift is the vacuum step of a blank, which is the same stack with a layer of HfO₂, less this stack's.", "check_against_measurements": "This method missed its check: for six elements, differences between mean shifts were 0.32 V off, where 0.25 was allowed and predicting no change gives 0.44. That supports a large change's direction, and not its size. The other quantities are unchecked. No measured shift was compared for Po.", "limits": "There is no silicon channel, gate metal or fixed charge, and the layer was put at the interface by hand. The potentials have no explicit long-range electrostatics. PET-MAD's energies favour large dipoles more than r²SCAN's do, so it probably exaggerates differences between layers. The slab's free faces can set its gap. The melt's height is fixed by an assumed volume for each oxide, which the added thickness mostly repeats.", "note": "This is one small glass. Its step scatters from glass to glass by 0.6 to 1.2 V, depending on the layer, so only the mean of many is a prediction. A state's shares are as the DFT code divides it among the atoms, and another division would give other shares.", "zero_of_the_shifts": "The blank only adds HfO₂ to HfO₂, which should shift nothing, yet its vacuum step lies 0.26 ± 0.05 V from that of the stack with no layer, for an unknown cause. So the zero of these shifts is unsure by about that much, and those from the blank were mostly more negative than the measured ones.", "threshold_shift_of_all_cells_V": {"mean": -0.796, "standard_error": 0.076, "cells": 125, "mean_from_the_stack_with_no_layer": -0.512}, "r2SCAN": {"vacuum_step_hafnia_less_silica_eV": -0.528, "slab_gap_eV": 2.374, "highest_filled_state_shares": {"O": 0.93, "Si": 0.0, "Hf": 0.07, "Ta": 0.0, "Po": 0.0}, "lowest_empty_state_shares": {"O": 0.43, "Si": 0.0, "Hf": 0.04, "Ta": 0.02, "Po": 0.51}, "threshold_shift_V": -0.617, "largest_force_left_eV_per_angstrom": 0.16, "dopants": {"Po": {"effective_coordination_number": 3.48, "oxygen_bond_angstrom": 2.062, "share_of_its_oxygens_on_Si": 0.43, "share_of_its_oxygens_on_Hf": 0.43}, "Ta": {"effective_coordination_number": 5.03, "oxygen_bond_angstrom": 1.938, "share_of_its_oxygens_on_Si": 0.25, "share_of_its_oxygens_on_Hf": 0.55}}, "Si_O_Si_bridges": 41, "oxygens_on_one_Si": 14, "O_O_bonds": 0}, "structure_from_the_learned_potentials": {"cell_angstrom": [10.5, 10.5, 30.0], "elements": "O O O O O O O O O Si O O Si Si O Si Si Si O O O O O O O Si O O O O O Si O O O O O O O O O O Si Si Si O Si O O O Si O O O Si Si O O Si Si Si O Si O Si Si O O Si O Si Si O Hf O O Hf Hf Hf O O Hf Hf O O O O Hf O O O O Hf Hf Hf Hf Hf O O O O Hf Hf O O O Hf O Hf O O O Hf Hf O O Hf O O Hf O Hf O O O Hf Hf O O O O O O Hf O O O O O O O O O O O O Ta O O O O O O Ta O O Po O O O Po O O Ta Po Ta O O Po O", "tags": "01101110110101000101001000100111001000011100110111111101000100000100111121112212122111121122111111222112222212221121222222121221111122122212111111111111111111111111111111", "positions_angstrom": [[2.528, 2.356, 7.951], [1.818, 1.818, 15.196], [9.828, 0.068, 11.133], [9.384, 2.866, 5.678], [1.462, 4.112, 13.881], [3.932, 2.104, 10.37], [0.499, 8.943, 12.891], [5.701, 1.542, 8.336], [2.772, 5.467, 17.222], [2.448, 8.303, 9.9], [9.777, 0.232, 5.948], [2.386, 7.394, 11.24], [1.121, 2.605, 8.725], [9.702, 9.916, 12.662], [4.651, 5.591, 5.409], [5.046, 5.304, 8.563], [5.757, 1.38, 6.724], [10.118, 9.514, 9.896], [10.267, 6.33, 7.764], [6.484, 4.383, 14.695], [6.161, 8.542, 8.066], [0.676, 4.146, 8.569], [6.525, 8.477, 10.631], [8.3, 8.687, 6.397], [2.06, 7.514, 8.549], [2.782, 2.344, 6.333], [8.162, 1.992, 12.58], [6.246, 7.569, 5.623], [6.214, 5.723, 7.531], [9.272, 8.19, 10.377], [1.245, 9.423, 9.91], [8.498, 5.176, 11.473], [2.756, 3.814, 5.645], [6.211, 10.37, 6.249], [6.504, 1.872, 10.62], [10.495, 1.789, 7.884], [9.468, 9.701, 8.403], [2.093, 6.323, 6.24], [4.251, 1.66, 6.11], [3.972, 8.917, 9.708], [1.354, 2.326, 10.312], [9.573, 4.654, 12.574], [6.706, 8.83, 6.569], [8.045, 3.649, 6.265], [2.491, 2.862, 14.166], [8.514, 3.264, 19.579], [3.29, 5.213, 6.227], [8.263, 9.111, 12.591], [2.827, 4.358, 11.317], [4.974, 6.587, 9.541], [6.897, 2.701, 11.923], [5.459, 3.974, 9.362], [2.677, 7.86, 18.551], [7.23, 4.207, 11.466], [1.117, 7.121, 7.278], [5.486, 3.156, 14.442], [1.428, 1.684, 5.684], [7.371, 4.934, 5.437], [9.78, 4.975, 8.53], [2.703, 2.715, 11.191], [6.162, 5.963, 5.926], [6.855, 2.518, 6.288], [9.676, 9.382, 6.832], [8.59, 4.231, 7.705], [10.389, 1.69, 6.252], [5.413, 8.16, 9.47], [3.717, 4.89, 7.757], [0.492, 8.458, 6.587], [7.946, 8.118, 11.326], [9.241, 5.248, 10.025], [5.343, 2.39, 9.637], [1.15, 5.738, 17.426], [3.44, 9.126, 24.591], [3.506, 4.199, 19.189], [7.219, 3.702, 17.31], [3.539, 0.398, 16.513], [1.691, 2.725, 24.161], [1.692, 7.974, 24.159], [8.109, 4.489, 15.82], [6.943, 6.685, 24.528], [3.335, 2.797, 20.64], [3.44, 5.31, 23.061], [5.191, 7.973, 24.16], [8.121, 8.992, 15.489], [3.907, 3.458, 14.646], [1.836, 9.367, 15.536], [10.186, 5.374, 20.99], [10.445, 0.06, 23.06], [6.887, 5.665, 20.888], [9.78, 0.484, 13.874], [10.439, 3.876, 24.585], [5.19, 9.44, 22.772], [1.705, 1.537, 20.326], [4.967, 1.569, 20.572], [5.18, 7.098, 20.514], [4.104, 7.129, 17.513], [6.982, 4.55, 19.123], [8.757, 5.715, 18.949], [10.442, 6.686, 24.527], [3.442, 1.436, 24.534], [1.692, 4.189, 22.769], [6.839, 9.567, 19.126], [9.262, 7.87, 16.815], [8.693, 9.444, 22.768], [1.693, 1.463, 22.579], [8.694, 6.715, 22.573], [8.691, 2.723, 24.154], [10.442, 9.128, 24.585], [8.898, 1.441, 20.472], [6.938, 3.874, 24.581], [5.188, 1.461, 22.573], [6.942, 1.434, 24.524], [8.795, 7.107, 20.441], [1.918, 7.352, 20.404], [5.191, 6.712, 22.576], [10.233, 9.833, 16.71], [5.189, 2.724, 24.155], [8.69, 4.193, 22.766], [8.697, 1.464, 22.572], [10.441, 5.309, 23.059], [1.694, 6.711, 22.576], [6.941, 0.058, 23.059], [0.02, 2.738, 20.686], [3.441, 3.877, 24.587], [6.294, 10.226, 16.827], [6.94, 5.31, 23.059], [3.441, 0.059, 23.065], [1.838, 0.592, 18.483], [9.187, 2.993, 14.987], [6.987, 8.264, 20.692], [4.159, 2.908, 17.688], [6.966, 0.489, 20.85], [1.694, 9.438, 22.767], [8.692, 7.976, 24.156], [5.381, 0.647, 18.823], [3.441, 6.684, 24.531], [10.442, 1.435, 24.531], [5.189, 4.191, 22.765], [8.342, 0.572, 18.62], [6.942, 9.126, 24.584], [5.59, 3.35, 19.86], [3.624, 8.171, 21.004], [5.022, 7.798, 15.825], [5.359, 8.255, 18.709], [2.369, 6.744, 13.871], [10.496, 4.566, 17.35], [2.16, 8.663, 13.854], [5.102, 5.724, 18.676], [3.378, 0.366, 20.95], [1.128, 5.88, 19.082], [7.913, 6.615, 11.89], [8.388, 8.323, 18.538], [0.018, 1.776, 17.058], [10.318, 4.278, 19.437], [5.629, 2.652, 12.914], [5.85, 1.906, 15.441], [8.821, 0.838, 16.582], [3.446, 5.617, 20.739], [3.672, 9.428, 13.354], [0.03, 8.012, 20.515], [6.144, 9.252, 15.034], [2.571, 2.102, 12.69], [8.286, 6.389, 16.019], [4.939, 1.371, 17.075], [1.553, 5.681, 12.309], [1.499, 0.488, 16.664], [1.608, 3.398, 19.062], [10.476, 0.3, 20.888], [10.003, 2.554, 13.233], [0.566, 7.042, 16.684]]}, "structure_after_r2SCAN": {"cell_angstrom": [10.5, 10.5, 30.0], "elements": "O O O O O O O O O Si O O Si Si O Si Si Si O O O O O O O Si O O O O O Si O O O O O O O O O O Si Si Si O Si O O O Si O O O Si Si O O Si Si Si O Si O Si Si O O Si O Si Si O Hf O O Hf Hf Hf O O Hf Hf O O O O Hf O O O O Hf Hf Hf Hf Hf O O O O Hf Hf O O O Hf O Hf O O O Hf Hf O O Hf O O Hf O Hf O O O Hf Hf O O O O O O Hf O O O O O O O O O O O O Ta O O O O O O Ta O O Po O O O Po O O Ta Po Ta O O Po O", "tags": "01101110110101000101001000100111001000011100110111111101000100000100111121112212122111121122111111222112222212221121222222121221111122122212111111111111111111111111111111", "positions_angstrom": [[2.528, 2.356, 7.951], [1.684, 1.872, 15.087], [9.834, 0.084, 11.12], [9.384, 2.866, 5.678], [1.473, 4.161, 13.846], [3.947, 2.134, 10.366], [0.495, 8.945, 12.856], [5.701, 1.542, 8.336], [2.54, 5.467, 17.132], [2.448, 8.319, 9.894], [9.777, 0.232, 5.948], [2.353, 7.43, 11.236], [1.121, 2.605, 8.725], [9.701, 9.926, 12.646], [4.651, 5.591, 5.409], [5.046, 5.304, 8.563], [5.757, 1.38, 6.724], [10.128, 9.526, 9.89], [10.267, 6.33, 7.764], [6.526, 4.386, 14.62], [6.161, 8.542, 8.066], [0.676, 4.146, 8.569], [6.54, 8.455, 10.621], [8.3, 8.687, 6.397], [2.06, 7.514, 8.549], [2.782, 2.344, 6.333], [8.227, 2.003, 12.52], [6.246, 7.569, 5.623], [6.214, 5.723, 7.531], [9.297, 8.196, 10.378], [1.254, 9.452, 9.879], [8.528, 5.178, 11.471], [2.756, 3.814, 5.645], [6.211, 10.37, 6.249], [6.534, 1.888, 10.599], [10.495, 1.789, 7.884], [9.468, 9.701, 8.403], [2.093, 6.323, 6.24], [4.251, 1.66, 6.11], [3.978, 8.923, 9.7], [1.356, 2.326, 10.307], [9.67, 4.654, 12.496], [6.706, 8.83, 6.569], [8.045, 3.649, 6.265], [2.482, 2.899, 14.132], [8.272, 3.338, 19.503], [3.29, 5.213, 6.227], [8.264, 9.123, 12.575], [2.786, 4.392, 11.286], [4.968, 6.589, 9.536], [6.931, 2.7, 11.914], [5.477, 3.984, 9.362], [2.441, 7.869, 18.444], [7.255, 4.218, 11.489], [1.117, 7.121, 7.278], [5.513, 3.173, 14.412], [1.428, 1.684, 5.684], [7.371, 4.934, 5.437], [9.78, 4.975, 8.53], [2.706, 2.751, 11.168], [6.162, 5.963, 5.926], [6.855, 2.518, 6.288], [9.676, 9.382, 6.832], [8.59, 4.231, 7.705], [10.389, 1.69, 6.252], [5.414, 8.161, 9.468], [3.717, 4.89, 7.757], [0.492, 8.458, 6.587], [7.965, 8.115, 11.32], [9.232, 5.272, 10.007], [5.36, 2.399, 9.634], [0.92, 5.754, 17.292], [3.202, 9.203, 24.5], [3.27, 4.257, 19.096], [7.034, 3.821, 17.235], [3.395, 0.486, 16.367], [1.453, 2.802, 24.07], [1.454, 8.051, 24.068], [8.11, 4.564, 15.857], [6.705, 6.762, 24.436], [3.096, 2.872, 20.543], [3.202, 5.387, 22.969], [4.954, 8.05, 24.068], [7.964, 9.077, 15.475], [3.916, 3.455, 14.608], [1.74, 9.349, 15.502], [9.963, 5.45, 20.887], [10.207, 0.137, 22.969], [6.672, 5.742, 20.791], [9.778, 0.481, 13.867], [10.201, 3.952, 24.493], [4.952, 9.517, 22.68], [1.472, 1.606, 20.257], [4.733, 1.637, 20.49], [4.93, 7.18, 20.432], [3.876, 7.17, 17.421], [6.731, 4.628, 19.048], [8.526, 5.804, 18.828], [10.204, 6.763, 24.436], [3.205, 1.512, 24.442], [1.454, 4.266, 22.678], [6.598, 9.617, 19.042], [9.079, 7.897, 16.772], [8.456, 9.521, 22.676], [1.456, 1.54, 22.488], [8.457, 6.792, 22.482], [8.453, 2.8, 24.063], [10.204, 9.204, 24.494], [8.655, 1.518, 20.395], [6.701, 3.951, 24.489], [4.95, 1.538, 22.482], [6.705, 1.511, 24.433], [8.548, 7.182, 20.355], [1.678, 7.383, 20.312], [4.953, 6.789, 22.484], [10.094, 9.82, 16.689], [4.952, 2.801, 24.063], [8.453, 4.269, 22.675], [8.459, 1.541, 22.48], [10.203, 5.386, 22.968], [1.456, 6.788, 22.485], [6.704, 0.135, 22.967], [-0.221, 2.817, 20.613], [3.204, 3.954, 24.496], [6.09, 10.232, 16.768], [6.702, 5.386, 22.968], [3.204, 0.136, 22.974], [1.704, 0.631, 18.394], [9.092, 3.036, 14.943], [6.734, 8.343, 20.62], [3.952, 2.961, 17.595], [6.733, 0.567, 20.753], [1.456, 9.515, 22.676], [8.455, 8.053, 24.064], [5.151, 0.703, 18.742], [3.203, 6.761, 24.44], [10.204, 1.512, 24.44], [4.951, 4.268, 22.674], [8.132, 0.641, 18.508], [6.704, 9.202, 24.493], [5.359, 3.412, 19.769], [3.367, 8.239, 20.894], [4.84, 7.827, 15.735], [5.121, 8.302, 18.618], [2.384, 6.748, 13.845], [10.205, 4.614, 17.199], [2.145, 8.661, 13.836], [4.856, 5.776, 18.595], [3.142, 0.446, 20.854], [0.844, 5.933, 18.936], [7.96, 6.621, 11.901], [8.144, 8.392, 18.461], [-0.124, 1.771, 16.919], [10.074, 4.339, 19.36], [5.659, 2.618, 12.897], [5.837, 1.929, 15.432], [8.674, 0.8, 16.518], [3.183, 5.683, 20.632], [3.657, 9.469, 13.396], [-0.21, 8.066, 20.403], [5.968, 9.282, 15.005], [2.568, 2.14, 12.661], [8.093, 6.481, 15.889], [4.778, 1.443, 17.005], [1.534, 5.699, 12.318], [1.358, 0.513, 16.597], [1.352, 3.453, 18.958], [10.24, 0.385, 20.774], [10.009, 2.547, 13.291], [0.366, 7.037, 16.496]]}, "run_times": ["melt and quench of 2 cells with the learned potential PET-MAD, 64 runs (170 atoms): 2,126 to 9,686 s each on 4 vCPUs (AMD EPYC, Intel Xeon).", "r²SCAN relaxation, 126 runs (170 atoms): 477 to 2,727 s each on 16 vCPUs (AMD EPYC, Intel Xeon).", "HSE06 single point, 4 runs (170 atoms): 732 to 1,342 s each on 16 vCPUs (AMD EPYC, Intel Xeon)."]}